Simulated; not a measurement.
{"formula": "Ba2YVO6", "space_group": "Fm-3m", "property": "lattice thermal conductivity", "of": {"temperature_K": 300}, "method": {"name": "the phonons' Boltzmann equation with three-phonon, four-phonon and isotope scattering, and wave-like tunnelling between branches, on forces from r²SCAN", "program": "The DFT code, phono3py 4.13 and FourPhonon 1.3, with our own scripts for the force constants", "known_error": "In our test of r²SCAN near 300 K on 7 crystals with such strongly damped phonons, it was typically a factor of 1.4 from the measured value, and mostly too low."}, "notes": ["The crystal is taken as perfectly ordered, and any mixing of its elements on one kind of site, as in a solid solution, would usually lower the conductivity, and greatly if their masses differ widely.", "The conductivity is a mean over directions, for the perfect lattice as it is at 0 K, whether or not that survives to this temperature.", "The force constants were fitted to the forces in 52 randomly displaced supercells, with Born charges found by perturbation theory with r²SCAN.", "The strongest bonds set the cubic forces' share, which says little of a loosely held atom.", "The carriers' medians are weighted by the heat that each mode carries, and that of the free path needn't be the product of the other two. These medians follow whichever modes still carry the heat, so more scattering can raise them.", "Branches are counted from the lowest at each wavevector.", "The phonons' mesh has 729 wavevectors, and a listed mode's share of the heat is that of all its equivalent wavevectors together. The modes nearest Γ also stand for the longer waves that the mesh misses, so their shares, and those of the lowest frequencies, depend on the mesh.", "Tunnelling between branches is in the conductivity, and is left out of the shares of the heat and of the medians.", "Wavevectors q are in the reciprocal axes of the conventional cell.", "The remaining notes are on the crystal's structure and ground state.", "The gap in r²SCAN is typically 20 to 30% too narrow, by our tests."], "caution": "Some of these results are doubtful; see the notes after them.", "structure": {"cell": {"a": 8.254}, "sites": [["Ba", "8c", 0.25, 0.25, 0.25], ["Y", "4a", 0, 0, 0], ["V", "4b", 0.5, 0.5, 0.5], ["O", "24e", 0.2708, 0, 0]], "relaxed_in": "r²SCAN", "starting_structure": "a calculated one from the Alexandria database"}, "values": {"conductivity_W_per_m_K": 4.2, "isotopically_pure_conductivity_W_per_m_K": 4.2, "conductivity_in_100_nm_grains_W_per_m_K": 3.5, "frequency_below_which_heat_is_carried_in_100_nm_grains_cm-1": {"50%": 140, "90%": 226}, "percent_of_heat_by_the_lowest_three_branches_in_100_nm_grains": 37, "lattice_thermal_diffusivity_mm2_per_s": 1.7, "isochoric_heat_capacity_MJ_per_m3_K": 2.45, "heat_carriers": {"median_free_path_nm": 5.7, "median_speed_km_per_s": 3.1, "median_lifetime_ps": 2.3, "percent_of_heat_capacity_that_carries_half_the_heat": 3.3}, "frequency_below_which_heat_is_carried_cm-1": {"50%": 98, "90%": 213}, "percent_of_heat_by_frequency_cm-1": {"0 to 50": 31, "50 to 100": 19, "100 to 150": 17, "150 to 200": 20, "200 to 250": 6, "250 to 300": 3, "over 300": 4}, "percent_of_heat_by_branch": {"1": 15, "2": 14, "3": 19, "4": 1, "5": 2, "6": 2, "7 to 30": 48}, "modes_that_carry_the_most_heat": [{"branch": 3, "at": "q = (1/9, 1/9, 1/9)", "equivalent_wavevectors": 8, "frequency_cm-1": 49, "speed_km_per_s": 5.8, "lifetime_ps": 20, "percent_of_heat": 11.1}, {"branch": 1, "at": "q = (1/9, 1/9, 1/9)", "equivalent_wavevectors": 8, "frequency_cm-1": 29, "speed_km_per_s": 3.4, "lifetime_ps": 21, "percent_of_heat": 3.9}, {"branch": 2, "at": "q = (1/9, 1/9, 1/9)", "equivalent_wavevectors": 8, "frequency_cm-1": 29, "speed_km_per_s": 3.4, "lifetime_ps": 21, "percent_of_heat": 3.9}, {"branch": 1, "at": "q = (2/9, 0, 0)", "equivalent_wavevectors": 6, "frequency_cm-1": 31, "speed_km_per_s": 3.1, "lifetime_ps": 27, "percent_of_heat": 2.9}, {"branch": 2, "at": "q = (2/9, 0, 0)", "equivalent_wavevectors": 6, "frequency_cm-1": 31, "speed_km_per_s": 3.1, "lifetime_ps": 27, "percent_of_heat": 2.9}, {"branch": 3, "at": "q = (2/9, 0, 0)", "equivalent_wavevectors": 6, "frequency_cm-1": 57, "speed_km_per_s": 5.6, "lifetime_ps": 7.8, "percent_of_heat": 2.8}, {"branch": 3, "at": "q = (2/9, 2/9, 0)", "equivalent_wavevectors": 12, "frequency_cm-1": 74, "speed_km_per_s": 4.3, "lifetime_ps": 6.6, "percent_of_heat": 2.3}, {"branch": 1, "at": "q = (2/9, 2/9, 0)", "equivalent_wavevectors": 12, "frequency_cm-1": 42, "speed_km_per_s": 2.9, "lifetime_ps": 14, "percent_of_heat": 2.2}], "heat_capacity_weighted_anharmonic_linewidth_percent_of_frequency": 4.3, "cubic_forces_at_classical_thermal_displacements_percent_of_harmonic": 14, "four_phonon_percent_of_heat_carrying_phonons_scattering": 13, "tunnelling_percent_of_conductivity": 13}, "ground_state": {"method": "r²SCAN", "program": "dft", "energy_above_hull_meV_per_atom": 99, "magnetic_order": "none"}, "notes_on_the_results": {"notes": ["The conductivity would be 14% higher without four-phonon scattering, and 1% lower in the relaxation-time approximation.", "Our own correction for the longest sound waves, which phono3py's mesh samples poorly, gives 11% of the conductivity.", "The grains' walls are taken to scatter every phonon. The conductivity in grains includes 0.56 W/(m K) of tunnelling, which was calculated again with the walls' scattering added to the modes' widths.", "Tunnelling isn't calculated again for the mean values without four-phonon scattering and with one isotope of each element, but is held at 0.56 W/(m K).", "By the fitted force constants, the lowest optical mode at Γ is 93 cm⁻¹, with 100% of its kinetic energy on O; and the lowest mode of the waves that double the cell, at X, is 75 cm⁻¹, moving the atoms mostly across the wavevector, with 91% of its kinetic energy on Ba. A mode can be low because its atoms are heavy, so these shares needn't show which atom is held most loosely.", "At 300 K its phonons are strongly damped. Heat then also shifts their frequencies, which is left out, and can change the value by a third or more.", "A separate calculation of its harmonic spectrum, by frozen waves, found no imaginary mode at its own wavevectors."]}, "run_times": {"this_property": ["Drawing of randomly displaced supercells: 1 s on 4 vCPUs (AMD EPYC).", "r²SCAN single point, 30 runs: from 6 s to 23 s (both of those: 50 atoms, 9 k-points) on 16 vCPUs, summing to 5.5 min.", "r²SCAN single point, 26 runs: from 10 s (30 atoms, 12 k-points) to 18 s (40 atoms, 12 k-points) on 4 vCPUs (AMD EPYC), summing to 5.9 min.", "r²SCAN DFPT permittivity and Born charges with their ground state (10 atoms, 5×5×5 k-mesh, further k-points of its own for the field's response): 17 s on 4 vCPUs (AMD EPYC).", "phono3py and FourPhonon, phonon Boltzmann transport with three-phonon scattering and randomly sampled four-phonon processes, after a fit of force constants to given forces (10 atoms, 729 three-phonon q-points): 45 s on 16 vCPUs (Intel Xeon).", "Together these used 2.1 vCPU-hours."]}}